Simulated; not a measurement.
{"formula": "Sr3CoSb2O9", "space_group": "C2/m", "property": "dielectric response", "method": {"name": "r²SCAN+U (U = 2.3 eV on Co) finite displacements for the vibrations and the Born charges, by forces and Berry phases, and HSE06 perturbation theory for the electronic permittivity, at 0 K, in its magnetic order and averaged over that order's domains", "program": "dft", "known_error": "In our tests of this method on magnetic insulators in which HSE06 gave a value, most of them with a U, the electronic permittivity was typically 5% from the measured one (12 crystals, whose mean errors reached 10%), and the static one typically 7% (15, many measured at room temperature, whose mean errors reached 21%)."}, "notes": ["Perturbation theory here doesn't take r²SCAN with spin, so the electronic permittivity is HSE06's, on the same structure.", "The indices and the reflectance, at normal incidence, hold well below the gap and above the vibrations, and the polarisability is by Clausius and Mossotti's relation. A single permittivity is a mean over directions, and the single index and the reflectance follow from the mean electronic permittivity. The principal indices are listed lowest first, and the birefringence is their spread.", "Tensors have x along a and y in the plane of a and b, and a Born tensor is that of the atom at its site's listed position, with a row for each direction of the field. An element's sites are numbered in the structure's order.", "The listed frequencies are harmonic, at Γ and transverse, with each degenerate set given once, and a negative one is imaginary. Stability away from Γ wasn't calculated.", "The values leave out spin–orbit coupling.", "The remaining notes are on the crystal's structure and ground state.", "In our tests on oxides, the gap in r²SCAN with a U missed measured ones by 0.5 eV on average, and was about as often too wide as too narrow.", "r²SCAN+U can choose the wrong magnetic order, or give one to a crystal that really has none.", "With a U, an order of the d orbitals can distort a crystal far more than it really does."], "caution": "Some of these results are doubtful; see the notes after them.", "values": {"static_permittivity": null, "electronic_permittivity": 3.87, "ionic_permittivity": null, "refractive_index": 1.97, "principal_refractive_indices": [1.958, 1.963, 1.981], "birefringence": 0.022, "reflectance_below_the_gap": 0.106, "electronic_polarisability_Å3_per_formula_unit": 22.4, "static_permittivity_tensor": null, "electronic_permittivity_tensor": [[3.85, 0, 0.01], [0, 3.92, 0], [0.01, 0, 3.84]], "born_charges_e": [{"site": "Sr1", "mean": 2.52, "tensor": [[2.42, 0, -0.01], [0, 2.65, 0], [-0.05, 0, 2.47]]}, {"site": "Sr2", "mean": 2.54, "tensor": [[2.49, -0.03, 0.04], [-0.04, 2.68, -0.03], [0, -0.05, 2.46]]}, {"site": "Co", "mean": 2.49, "tensor": [[2.48, 0, -0.16], [0, 2.49, 0], [0.1, 0, 2.5]]}, {"site": "Sb1", "mean": 4.71, "tensor": [[4.27, 0, 0.07], [0, 5.48, 0], [-0.23, 0, 4.36]]}, {"site": "Sb2", "mean": 5.09, "tensor": [[4.99, 0, -0.64], [0, 5.18, 0], [0.45, 0, 5.1]]}, {"site": "Sb3", "mean": 4.69, "tensor": [[4.91, 0, 0.39], [0, 4.21, 0], [-0.34, 0, 4.93]]}, {"site": "O1", "mean": -2.35, "tensor": [[-1.6, 0, 0.06], [0, -3.8, 0], [-0.01, 0, -1.66]]}, {"site": "O2", "mean": -2.12, "tensor": [[-1.9, 0, -0.3], [0, -1.85, 0], [-0.26, 0, -2.62]]}, {"site": "O3", "mean": -2.1, "tensor": [[-2.6, 0, 0.29], [0, -1.79, 0], [0.36, 0, -1.92]]}, {"site": "O4", "mean": -2.18, "tensor": [[-2.71, 0, 0.35], [0, -1.87, 0], [0.46, 0, -1.97]]}, {"site": "O5", "mean": -2.15, "tensor": [[-1.9, 0, -0.41], [0, -1.85, 0], [-0.37, 0, -2.69]]}, {"site": "O6", "mean": -2.27, "tensor": [[-2.02, 0, -0.74], [0, -1.69, 0], [-0.71, 0, -3.1]]}, {"site": "O7", "mean": -2.28, "tensor": [[-3.12, 0, 0.79], [0, -1.7, 0], [0.67, 0, -2.03]]}, {"site": "O8", "mean": -2.11, "tensor": [[-1.8, -0.09, -0.03], [-0.02, -2.74, -0.01], [0.01, -0.05, -1.78]]}], "infrared_active_frequencies_cm-1": [84, 88, 94, 99, 105, 114, 129, 135, 148, 164, 169, 180, 181, 186, 196, 198, 218, 229, 235, 238, 257, 266, 267, 285, 286, 299, 300, 314, 316, 335, 342, 348, 350, 363, 432, 441, 597, 603, 643, 644, 658, 663, 671, 736, 741], "permittivity_that_each_adds": null, "other_optical_frequencies_cm-1": [-60, -50, 87, 93, 105, 106, 114, 115, 138, 144, 144, 156, 161, 175, 184, 197, 200, 211, 220, 236, 243, 267, 300, 304, 311, 323, 342, 365, 384, 387, 413, 431, 444, 543, 554, 573, 611, 625, 671, 733, 736, 767], "highest_polar_longitudinal_frequency_cm-1": 756}, "structure": {"cell": {"a": 17.753, "b": 8.124, "c": 5.617, "beta": 108.32}, "sites": [["Sr", "4g", 0, 0.2325, 0], ["Sr", "8j", 0.1732, 0.2422, 0.6749], ["Co", "4i", 0.1668, 0, 0.1674], ["Sb", "2c", 0, 0, 0.5], ["Sb", "2d", 0, 0.5, 0.5], ["Sb", "4i", 0.3345, 0, 0.8332], ["O", "4h", 0, 0.2559, 0.5], ["O", "4i", 0.0668, 0, 0.8474], ["O", "4i", 0.0942, 0, 0.3942], ["O", "4i", 0.2415, 0, 0.9499], ["O", "4i", 0.2681, 0, 0.4824], ["O", "4i", 0.4022, 0, 0.2111], ["O", "4i", 0.4379, 0, 0.7392], ["O", "8j", 0.1606, 0.2611, 0.1577]], "relaxed_in": "r²SCAN+U (U = 2.3 eV on Co)", "starting_structure": "a calculated one from the Materials Project"}, "ground_state": {"method": "r²SCAN+U", "program": "dft", "energy_above_hull_meV_per_atom": 0, "magnetic_order": "antiferromagnetic"}, "notes_on_the_results": {"notes": ["The static permittivity is too unsure to count as a result. A vibration at Γ is imaginary, at 60i cm⁻¹, so in r²SCAN+U the crystal would distort, unless zero-point motion or heat holds it. The ions' response holds only at a minimum. Moving the atoms along the vibration at 60i cm⁻¹ would lower the space group to P-1. As calculated, the static permittivity would be 15.9 along b, and from 17.0 to 18.1 in the plane of a and c, with a mean of 17.0.", "The lowest optical vibration's kinetic energy is 92% O, and the highest one's 99% O.", "By site, the lowest vibration's kinetic energy is 29% O1, 25% O8 and 12% O6.", "The structure's symmetry forbids piezoelectricity.", "A comparison in PBEsol, with a U of 3.32 eV on Co, on the crystal relaxed again, gave no result. One of its runs stopped before its end. That relaxation, and any run in PBEsol with phonons or Berry phases, count in this record's times, but not in its values.", "The remaining notes are on the crystal's structure and ground state.", "The crystal's relaxation began in space group Immm with 30 atoms in the primitive cell, and didn't keep that symmetry."]}, "run_times": {"this_property": ["r²SCAN+U finite-difference Γ-point phonons with their ground state (60 atoms, 30 k-points, spin-polarised): 2.1 h on 16 vCPUs (AMD EPYC).", "r²SCAN+U single point with Berry-phase polarisation, 91 runs (60 atoms, 48 k-points, spin-polarised): 2.0 to 7.8 min each on 16 vCPUs, summing to 7.5 h.", "HSE06 single point (60 atoms, 9 k-points, spin-polarised): 67 min on 16 vCPUs (Intel Xeon).", "HSE06 DFPT permittivity and Born charges with their ground state (60 atoms, 9 k-points, further k-points of its own for the field's response, spin-polarised): 61 min on 32 vCPUs (Intel Xeon).", "PBEsol+U single point, 2 runs (60 atoms, 15 k-points, spin-polarised): 37 to 40 s each on 16 vCPUs (Intel Xeon).", "PBEsol+U search for the lowest filling of the orbitals (60 atoms, 6 k-points, spin-polarised, light settings): 8.6 min on 16 vCPUs (Intel Xeon).", "PBEsol+U relaxation, 2 runs (60 atoms, spin-polarised): 1.8 min (15 k-points, 6 steps) and 1.9 min (60 k-points, 2 steps) on 16 vCPUs (Intel Xeon).", "PBEsol+U single point with band energies, 3 runs (60 atoms, 60 k-points, spin-polarised): from 2.4 min (bands at 15 k-points) to 3.0 min (bands at 20 k-points) on 16 vCPUs (Intel Xeon), summing to 8.3 min.", "PBEsol+U DFPT Γ-point phonons, permittivity and Born charges with their ground state, unfinished (60 atoms, 36 k-points, spin-polarised): 13 h on 32 vCPUs (Intel Xeon).", "Together these used 610 vCPU-hours."]}}